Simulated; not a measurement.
{"formula": "SnO2", "space_group": "P4_2/mnm", "property": "Seebeck coefficient against doping and temperature", "of": {"carriers": "holes"}, "method": {"name": "Boltzmann equation at a constant relaxation time, on r²SCAN's bands with spin–orbit coupling", "program": "The DFT code and BoltzTraP2 26.3.1", "known_error": "In our only tests with gaps over 1 eV in r²SCAN, on three oxides and TiCoSb, whose gaps reach 2.2 eV, it fell short of all 14 measured coefficients, typically by a third."}, "notes": ["BoltzTraP2 interpolated the bands from 99 k-points that symmetry leaves distinct, and misses further points near the edges by about 1 meV.", "Each mass is that of one parabolic band with as many holes and the same conductivity or Seebeck coefficient.", "The values without an axis are for grains of all orientations side by side.", "While one sign of carrier conducts, the coefficient depends on how the relaxation time changes with energy, and not on its length. The second set of values has scattering in proportion to the density of states, which in doped crystals missed measurements by more, nearly always falling short, and sometimes had the wrong sign.", "Doping only moves the Fermi level in the static crystal's bands, which is crude at 10²¹ per cm³. Phonon drag and polarons are left out, and whether the crystal can be so doped or so heated isn't calculated.", "The remaining notes are on the crystal's structure and ground state.", "The gap of an oxide of Zn, Cd, In or tetravalent Sn in r²SCAN is often half the real one."], "caution": "Some of these results are doubtful; see the notes after them.", "values": {"net_doping_per_cm3": [1e+18, 1e+19, 1e+20, 1e+21], "seebeck_coefficient_microvolt_per_K": {"300 K": [546, 349, 166, 51], "600 K": [643, 446, 253, 101], "900 K": [707, 509, 315, 147]}, "seebeck_coefficient_with_scattering_by_density_of_states_microvolt_per_K": {"300 K": [488, 293, 118, 18], "600 K": [580, 382, 192, 43], "900 K": [634, 436, 242, 72]}, "seebeck_coefficient_by_axis_microvolt_per_K": {"a": {"300 K": [545, 349, 166, 49], "600 K": [641, 444, 251, 96], "900 K": [702, 504, 309, 140]}, "c": {"300 K": [546, 349, 167, 56], "600 K": [648, 451, 259, 112], "900 K": [719, 522, 328, 163]}}, "conductivity_over_relaxation_time_1e18_per_ohm_m_s": {"300 K": [0.018, 0.18, 1.7, 14], "600 K": [0.016, 0.16, 1.5, 13], "900 K": [0.014, 0.14, 1.4, 12]}, "conductivity_over_relaxation_time_by_axis_1e18_per_ohm_m_s": {"a": {"300 K": [0.019, 0.19, 1.9, 15], "600 K": [0.017, 0.17, 1.7, 14], "900 K": [0.015, 0.15, 1.5, 12]}, "c": {"300 K": [0.014, 0.14, 1.4, 12], "600 K": [0.013, 0.13, 1.3, 11], "900 K": [0.012, 0.12, 1.2, 11]}}, "undoped_seebeck_coefficient_microvolt_per_K": {"900 K": -814}, "undoped_seebeck_coefficient_with_scattering_by_density_of_states_microvolt_per_K": {"900 K": -1003}, "undoped_seebeck_coefficient_by_axis_microvolt_per_K": {"a": {"900 K": -782}, "c": {"900 K": -871}}, "undoped_conductivity_over_relaxation_time_1e18_per_ohm_m_s": {"900 K": 9.1e-05}, "undoped_conductivity_over_relaxation_time_by_axis_1e18_per_ohm_m_s": {"a": {"900 K": 8.6e-05}, "c": {"900 K": 9.9e-05}}, "undoped_carriers_of_each_sign_per_cm3": {"900 K": 700000000000000.0}, "fermi_level_below_the_valence_band_top_eV": {"300 K": [-0.1, -0.04, 0.04, 0.2], "600 K": [-0.26, -0.14, -0.01, 0.19], "900 K": [-0.44, -0.26, -0.08, 0.16]}, "conductivity_mass_in_electron_masses": {"300 K": [1.6, 1.6, 1.6, 2.1], "600 K": [1.8, 1.8, 1.8, 2.2], "900 K": [2.0, 2.0, 2.1, 2.4]}, "seebeck_mass_in_electron_masses": {"300 K": [1.5, 1.5, 1.5, 1.7], "600 K": [1.6, 1.6, 1.6, 1.8], "900 K": [1.7, 1.7, 1.8, 2.0]}, "highest_power_factor_over_relaxation_time_1e10_W_per_m_K2_s": {"300 K": 4.8, "600 K": 13, "900 K": 26}, "doping_at_that_power_factor_per_cm3": {"300 K": 2e+20, "600 K": 6e+20, "900 K": 1e+21}, "seebeck_coefficient_at_that_power_factor_microvolt_per_K": {"300 K": 130, "600 K": 131, "900 K": 147}, "gap_of_these_bands_eV": 1.77}, "structure": {"cell": {"a": 4.76, "c": 3.201}, "sites": [["Sn", "2a", 0, 0, 0], ["O", "4f", 0.3059, 0.3059, 0]], "relaxed_in": "r²SCAN", "starting_structure": "a measured one from the Crystallography Open Database"}, "ground_state": {"method": "r²SCAN", "program": "dft", "energy_above_hull_meV_per_atom": 0, "magnetic_order": "none"}, "notes_on_the_results": {"notes": ["The bands have a gap of 1.77 eV, against a gap of 1.77 eV without spin–orbit coupling.", "Within 0.3 eV of their top, the valence bands have maxima at Γ (one valley).", "The undoped values hang on the gap, and the coefficient above all on the assumption that electrons and holes have the same relaxation time. At 900 K they hold only for a perfect crystal, since a real one's defects can outnumber so few carriers. At 900 K the coefficient can be tens of μV/K off, since the sums count no state over 18 kT from the Fermi level. At 300 and 600 K the gap is too wide for the sums to give them.", "The highest power factor is sought among the dopings of 10¹⁷ to 10²¹ per cm³ that give the coefficient the carriers' own sign, and leave the Fermi level within 0.5 eV of the gap. At 900 K it is still rising at one of those limits."]}, "run_times": {"this_property": ["r²SCAN+SOC single point with band energies, 4 runs (6 atoms, 175 k-points): from 12 s (bands at 3 k-points) to 43 s (bands at 64 k-points) on 4 vCPUs, summing to 1.8 min.", "BoltzTraP2, band interpolation and Boltzmann transport (6 atoms, 5 bands, 99 irreducible k-points): 16 s on 4 vCPUs (AMD EPYC).", "BoltzTraP2, band interpolation and search for valleys (6 atoms, 5 bands, 99 irreducible k-points): 12 s on 4 vCPUs (AMD EPYC).", "Together these used 9.0 vCPU-minutes."]}}